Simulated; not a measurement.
{"formula": "Ag3TaTe2Se2", "space_group": "Cmm2", "property": "electric field gradients and quadrupole couplings", "method": {"name": "r²SCAN+rVV10", "program": "dft", "known_error": "In our tests on 74 crystals, 83 quadrupole couplings of various elements lay typically 10% from the measured ones, and within 25% four times in five, though small ones can be far off."}, "notes": ["The gradients are for atoms at rest. Vzz is the tensor's principal value of largest size. A coupling is the size of eQVzz/h, for the isotope's tabulated quadrupole moment Q (Stone, IAEA, INDC(NDS)-0833, 2021). A site's number counts its element's sites in the structure's order.", "Spin–orbit coupling is left out, which can move the gradients at and beside Ta and Te. In our tests it moved some heavy elements' by next to nothing, and Bi's in Bi₂Se₃ by over half.", "The remaining notes are on the crystal's structure and ground state.", "r²SCAN+rVV10 puts Cu's and Ag's filled d levels too high, so such a compound's gap is typically 0.6 to 1.1 eV too narrow, and can close."], "structure": {"cell": {"a": 8.58, "b": 9.116, "c": 6.233}, "sites": [["Ag", "2a", 0, 0, 0], ["Ag", "4c", 0.25, 0.25, 0.4907], ["Ta", "2a", 0, 0, 0.4968], ["Te", "4d", 0.26, 0, 0.2484], ["Se", "4e", 0, 0.2191, 0.7258]], "relaxed_in": "r²SCAN+rVV10", "starting_structure": "a calculated one, made by putting other elements into a structure from the Materials Project or the Crystallography Open Database and relaxing it with the learned potential PET-OMat"}, "values": {"sites": {"Ag1": {"Vzz_1e21_V_per_m2": -3.99, "asymmetry": 0.63}, "Ag2": {"Vzz_1e21_V_per_m2": -4.23, "asymmetry": 0.03}, "Ta": {"Vzz_1e21_V_per_m2": 4.95, "asymmetry": 0.64, "Vzz_axis": "along a", "isotope": "181Ta", "quadrupole_coupling_size_MHz": 379, "highest_NQR_line_MHz": 77.7}, "Te": {"Vzz_1e21_V_per_m2": -2.19, "asymmetry": 0.35}, "Se": {"Vzz_1e21_V_per_m2": -7.19, "asymmetry": 0.0}}}, "ground_state": {"method": "r²SCAN+rVV10", "program": "dft", "energy_above_hull_meV_per_atom": 73, "magnetic_order": "none"}, "notes_on_the_results": {"notes": ["By Löwdin's projections, Ta's d orbitals hold 3.94 electrons, and dxy + dx²−y² − (dxz + dyz)/2 − dz² is −0.04, with z along the axis of Vzz. These counts move charge from anions to cations, so they compare only between sites with like neighbours, and to about 0.03 electron. A positive imbalance makes Vzz more positive, but uneven p orbitals, which aren't counted, often outweigh it."]}, "run_times": {"this_property": ["r²SCAN+rVV10 single point with electric field gradients (8 atoms, 150 k-points): 28 s on 4 vCPUs (AMD EPYC).", "r²SCAN+rVV10 single point (8 atoms, 150 k-points): 32 s on 4 vCPUs (AMD EPYC).", "Together these used 4.0 vCPU-minutes."]}}